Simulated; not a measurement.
{"formula": "MoSi2", "space_group": "P6_222", "property": "Raman spectrum", "method": {"name": "harmonic modes at Γ, from force constants, Born charges and Raman tensors by perturbation theory in r²SCAN, with Placzek's formula for a powder's areas at 532 nm and 300 K, off resonance", "program": "The DFT code, with our own scripts for the modes, their symmetries and their areas", "known_error": "In our tests on 40 insulators, half of 110 measured Raman lines were met within 1.4%, and nine in ten within 7%."}, "notes": ["Strongest means of largest area. Widths aren't calculated, and a narrow line may stand taller.", "Only a few kinds of bond are examined in naming a mode's motion, so it may also stretch others.", "The remaining notes are on the crystal's structure and ground state.", "A real form can lie above another if it is made at high pressure or temperature. DFT can also misrank two forms, as r²SCAN puts rutile above anatase, and hcp Co above bcc.", "In an intermetallic compound, boride, carbide or silicide of a transition metal, the gap in r²SCAN can be too wide as well as too narrow."], "caution": "Some of these results are doubtful; see the notes after them.", "values": {"lines_allowed_by_symmetry": 9, "strongest_line_cm-1": null, "strongest_line_percent_of_area": null, "strongest_line_efficiency_1e-9_per_cm_per_sr": null, "total_efficiency_1e-9_per_cm_per_sr": null, "lines": [{"frequency_cm-1": 218, "symmetry": "E1", "area_percent_of_strongest": null, "kinetic_energy_and_motion": "Mo 70%, Si 30%"}, {"frequency_cm-1": 237, "symmetry": "E1", "area_percent_of_strongest": null, "kinetic_energy_and_motion": "Si 80%, Mo 20%"}, {"frequency_cm-1": 270, "symmetry": "E2", "area_percent_of_strongest": null, "kinetic_energy_and_motion": "Mo 85%, Si 15%"}, {"frequency_cm-1": 283, "symmetry": "E1", "area_percent_of_strongest": null, "kinetic_energy_and_motion": "Si 74%, Mo 26%; stretches Mo–Si"}, {"frequency_cm-1": 341, "symmetry": "E2", "area_percent_of_strongest": null, "kinetic_energy_and_motion": "Si 88%"}, {"frequency_cm-1": 359, "symmetry": "E1", "area_percent_of_strongest": null, "kinetic_energy_and_motion": "Si 79%, Mo 21%; stretches Mo–Si"}, {"frequency_cm-1": 397, "symmetry": "A1", "area_percent_of_strongest": null, "kinetic_energy_and_motion": "Si 100%; stretches Si–Si and Mo–Si"}, {"frequency_cm-1": 398, "symmetry": "E2", "area_percent_of_strongest": null, "kinetic_energy_and_motion": "Si 98%; stretches Si–Si and Mo–Si"}, {"frequency_cm-1": 419, "symmetry": "E2", "area_percent_of_strongest": null, "kinetic_energy_and_motion": "Si 98%; stretches Si–Si and Mo–Si"}], "optical_modes_by_where_symmetry_allows_them": {"Raman": "A1 + 4E2", "infrared": "2A2", "Raman and infrared": "4E1", "neither Raman nor infrared": "3B1 + 2B2"}, "mean_electronic_permittivity": 25.53}, "structure": {"cell": {"a": 4.584, "c": 6.576}, "sites": [["Mo", "3c", 0.5, 0, 0], ["Si", "6i", 0.1639, 0.3278, 0]], "relaxed_in": "r²SCAN", "starting_structure": "a calculated one from the Materials Project"}, "ground_state": {"method": "r²SCAN", "program": "dft", "energy_above_hull_meV_per_atom": 30, "magnetic_order": "none"}, "notes_on_the_results": {"notes": ["In r²SCAN the crystal has almost no gap, so any laser would be in resonance.", "In r²SCAN the least direct gap is only 0.69 eV, under our limit of 0.7 eV, below which a response of third order depends strongly on the gap, and may not be converged. So the lines' areas are unsettled, and nothing that rests on them counts as a value.", "By the unsettled areas, the line of largest area, at 218 cm⁻¹ and of symmetry E1, has an efficiency of 5428 × 10⁻⁹ per cm and steradian, and 61% of the area of all the transverse lines. Together, they have 8884 × 10⁻⁹ per cm and steradian.", "With a least direct gap of only 0.69 eV in r²SCAN, the Raman strengths are rough, and in our test a gap of 1.2 eV gave ZnO the wrong strongest line. They grow fast as a gap narrows, so any error in the gap shows in them, and a laser of 2.33 eV that is near the real gap, or above it, gives other strengths, by resonance.", "Polar modes are given at their transverse frequencies, with only the Raman area that is scattered within about 15 cm⁻¹ of those. Their longitudinal and oblique waves scatter at other frequencies, up to 463 cm⁻¹, and are left out of the lines, the total and the shares.", "A separate calculation of its harmonic spectrum, by frozen waves, found no imaginary mode at its own wavevectors.", "The remaining notes are on the crystal's structure and ground state.", "The crystal lies 30 meV per atom above another structure of this formula, a measured one (COD 1010282) in space group I4/mmm."]}, "run_times": {"this_property": ["r²SCAN DFPT Γ-point phonons, permittivity and Born charges with their ground state (9 atoms, 384 k-points, 1,152-point k-mesh for the density and further k-points of its own for the field's response): 2.8 min on 4 vCPUs (Intel Xeon Platinum 8488C).", "r²SCAN DFPT Raman tensors and χ⁽²⁾ with their ground state (9 atoms, 100 k-points, 1,152-point k-mesh for the density and further k-points of its own for the field's response): 4.4 min on 16 vCPUs (AMD EPYC).", "Together these used 81 vCPU-minutes."]}}